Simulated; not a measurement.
{"formula": "Ag3GaAl4", "space_group": "Pmn2_1", "property": "optical response and colour of a metal", "method": {"name": "r²SCAN", "program": "dft", "known_error": "In our tests on 21 metals, its reflectance near 633 nm missed the measured one by 4 percentage points in the median, but by 19 to 28 in copper, TiN and AuAl₂, and in an earlier test by 38 in VN."}, "notes": ["The spectrum is that of independent particles, without local fields or spin–orbit coupling. The free electrons' damping isn't calculated, but taken as 0.1 eV. The transitions between bands are smeared by 0.1 eV, and their lifetimes, which would smooth peaks and dips, are left out.", "A reflectance is a flat surface's at normal incidence, and the colour is that of its mirror reflection in daylight. They and ε are means over polarisations. The film is free-standing and has that mean ε, and the sunlight is AM1.5G. The sphere is far smaller than the wavelength, and a value for a range is a mean over photon energy.", "r²SCAN puts the filled d bands of Ag too high, so any transitions from them begin too low, in a true metal by some tenths of an eV.", "The lowest plasmon is taken as the first energy at which ε₁ rises through zero with an ε₂ under 2, or under 5 if that zero is sharp. The strongest peak of energy loss can lie far higher. Over 8 eV ε₁ often grazes zero, so the plasmon can be many eV wide, and another zero could have counted. Its energy hasn't been tested against measurement."], "values": {"unscreened_plasma_energy_of_free_electrons_eV": 5.18, "least_unscreened_plasma_energy_over_polarisations_eV": 4.76, "polarisation_of_plasmon_and_onset": "along a", "lowest_plasmon_eV": 12.68, "interband_onset_eV": null, "reflectance_percent": {"450 nm": 77, "550 nm": 78, "633 nm": 78, "650 nm": 77}, "permittivity_at_633_nm": {"ε1": -27, "ε2": 31}, "interband_ε2": {"0.5 eV": 168, "0.75 eV": 106, "1 eV": 73, "1.25 eV": 54, "1.5 eV": 42, "2 eV": 29, "3 eV": 11, "5 eV": 2.7}, "plasmonic_quality_−ε1/ε2_at_633_nm": 0.87, "colour_CIELAB": {"L*": 91, "a*": 0, "b*": 1, "C*": 1}, "sunlight_absorbed_by_an_opaque_piece_percent": 21, "daylight_through_a_10_nm_film_percent": 13, "width_of_hyperbolic_range_eV": 0.0, "absorption_of_a_small_sphere_in_water_um2_per_um3": {"400 to 700 nm": 7.9, "700 to 1350 nm": 2.2}, "mean_interband_ε2_from_800_to_2500_nm": 82}, "structure": {"cell": {"a": 8.193, "b": 4.655, "c": 7.3}, "sites": [["Ag", "2a", 0, 0.1138, 0], ["Ag", "4b", 0.1993, 0.1395, 0.3334], ["Ga", "2a", 0, 0.6268, 0.2104], ["Al", "2a", 0, 0.1244, 0.6274], ["Al", "2a", 0, 0.6105, 0.8316], ["Al", "4b", 0.1896, 0.6314, 0.5165]], "relaxed_in": "r²SCAN", "starting_structure": "a calculated one from the Alexandria database"}, "ground_state": {"method": "r²SCAN", "program": "dft", "energy_above_hull_meV_per_atom": 106, "magnetic_order": "none"}, "notes_on_the_results": {"notes": ["The free electrons' plasma energy is 5.18 eV (5.7 along a, 5.0 along b and 4.8 along c). The plasmon is given for light polarised along a, where the crystal conducts best. With the transitions between bands, the lowest plasmon lies at 12.68 eV, where that polarisation's ε₁ rises through zero and ε₂, with the free electrons' part, is 0.89.", "For light polarised along a, the ε₂ of the transitions between bands is already over 1 at 0.3 eV, the lowest energy that is looked at, so no onset is given. A clear window, in which it stays under 1 just above the plasmon, is looked for only where the plasmon lies under 5 eV.", "The absorption of a small sphere of it in water has no strong, clear peak between 0.5 and 5 eV, but rises to 156 μm² per μm³ by 5 eV. The sphere's plasmon needs ε₁ near −3.5 and a small ε₂.", "The remaining notes are on the crystal's structure and ground state.", "The crystal's relaxation began in space group P2_1 with 16 atoms in the primitive cell, and ended within 0.03 Å of the higher symmetry of space group Pmn2_1."]}, "run_times": {"this_property": ["r²SCAN single point with independent-particle optics (16 atoms, 224 k-points, 112-point k-mesh for the optics, 166 bands, k·p interpolation between the k-points): 1.9 min on 16 vCPUs (Intel Xeon)."]}}